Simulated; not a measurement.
{"formula": "C8H12O4", "space_group": "P-1", "property": "Bader charges", "method": {"name": "r²SCAN+rVV10, with Bader's analysis of the density", "program": "our DFT code", "known_error": "In our tests on over 100 crystals, our DFT code's and VASP's mean charges of an element differed by 0.01 e in the median, and by about 0.3 e at most, in perchlorates, where our DFT code's match a calculation with all the electrons."}, "notes": ["Sites are numbered by element in the order of the structure's list, and are given only where an element's atoms differ by 0.05 e or more.", "A Bader charge is not an oxidation state: in a salt it's usually smaller, and in an alloy it also counts how the atoms share the space.", "Our own script averages the atoms' charges, and gives any maximum of the density on a bond between two like atoms of a non-metal or metalloid to those atoms.", "The remaining notes are on the crystal's structure and ground state.", "In a crystal of molecules, the gap in r²SCAN+rVV10 was typically 35 to 45% narrower than by G₀W₀ in our tests."], "structure": {"cell": {"a": 5.811, "b": 7.289, "c": 9.81, "alpha": 83.95, "beta": 77.49, "gamma": 73.97}, "sites": [["C", "2i", 0.0841, 0.3719, 0.2115], ["C", "2i", 0.1063, 0.6605, 0.8589], ["C", "2i", 0.1829, 0.8787, 0.2153], ["C", "2i", 0.1959, 0.0572, 0.1182], ["C", "2i", 0.29, 0.1882, 0.1955], ["C", "2i", 0.3475, 0.0727, 0.33], ["C", "2i", 0.387, 0.8654, 0.2957], ["C", "2i", 0.391, 0.722, 0.4188], ["H", "2i", -0.0001, 0.5934, 0.6801], ["H", "2i", 0.141, 0.4968, 0.1599], ["H", "2i", 0.1597, 0.1244, 0.7347], ["H", "2i", 0.1938, 0.1081, 0.4179], ["H", "2i", 0.2226, 0.7515, 0.1549], ["H", "2i", 0.2309, 0.768, 0.5011], ["H", "2i", 0.3069, 0.0205, 0.0158], ["H", "2i", 0.3541, 0.3159, 0.8281], ["H", "2i", 0.3951, 0.5822, 0.386], ["H", "2i", 0.4547, 0.2181, 0.1311], ["H", "2i", 0.5082, 0.0938, 0.3599], ["H", "2i", 0.4452, 0.2924, 0.5393], ["O", "2i", 0.0418, 0.8349, 0.9074], ["O", "2i", 0.0403, 0.0964, 0.6885], ["O", "2i", 0.2975, 0.5478, 0.876], ["O", "2i", 0.3847, 0.1828, 0.8031]], "relaxed_in": "r²SCAN+rVV10", "starting_structure": "a measured one from the Crystallography Open Database"}, "values": {"mean_charges_e": {"C": 0.39, "H": 0.14, "O": -1.19}, "charges_of_unlike_sites_e": {"C1": -0.02, "C2": 1.63, "C3": 0.56, "C4": 0.41, "C5": 0.02, "C6": -0.01, "C7": 0.51, "C8": -0.02, "H1": 0.06, "H2": 0.07, "H3": 0.63, "H4": 0.04, "H5": 0.02, "H6": 0.03, "H7": 0.09, "H8": 0.63, "H9": 0.01, "H10": 0.05, "H11": 0.03, "H12": 0.02, "O1": -1.14, "O2": -1.2, "O3": -1.25, "O4": -1.18}, "mean_basin_volumes_Å3": {"C": 7.3, "H": 5.7, "O": 15.9}}, "ground_state": {"method": "r²SCAN+rVV10", "program": "our DFT code", "energy_above_hull_meV_per_atom": 156, "magnetic_order": "none"}, "notes_on_the_results": {"notes": ["The basins leave out 2% of the cell, where the density is under 0.001 electrons per bohr³.", "The remaining notes are on the crystal's structure and ground state.", "Its volume ends 7% smaller than in the measured structure from which it began. The calculation leaves out thermal and zero-point expansion."]}, "run_times": {"this_property": ["Our DFT code, r²SCAN+rVV10 single point with Bader charges (48 atoms, 112 k-points): 15 s on 16 vCPUs (AMD EPYC)."]}}